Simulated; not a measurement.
{"material": "amorphous Si₇₂C₂₈ at 2.130 g/cm³", "family": "covalent amorphous films", "design": {"base": "Si", "second": "C", "second_percent": 28, "third": null, "third_percent": 0, "fourth": null, "fourth_percent": 0, "packing": 87}, "nominal_atomic_percent": {"C": 28.0, "Si": 72.0}, "method": "One cell of this glass, which learned potentials quenched from the melt and DFT then relaxed. One cell's values scatter about the glass's. Springs hindered gas molecules from forming while it was hot, and where there is Si they also hinder any O from bonding to C or H. The density is an input. So fast a quench leaves far more dangling bonds than a real film has, and the composition may really crystallise or unmix. VASP then calculated the cells in r²SCAN+rVV10 at one k-point, without spin. A cell counts as relaxed if no force is over 0.15 eV/Å. A learned potential proposes how the ions follow a strain or a field, and directions in which it slides are pinned. That can leave one cell's modulus a fifth too high. The moduli are Voigt's averages, an upper bound. Neighbours are counted within 0.4 Å of the sum of their covalent radii but not across four-membered rings, and their means are over the atoms other than hydrogen. The mean bond length averages each kind of bond's median, and leaves out bonds to hydrogen. The formation energy is from the elements' crystals and molecules, whose runs had their own cutoff and k-meshes, with no correction. The electrons' responses are plain r²SCAN's. The spectrum is of independent electrons on a finer mesh, with the empty bands raised by HSE06's shift. The index is at 633 nm, from ε∞ in a finite field, with that spectrum's dispersion. A defect's absorption can pull a cell's index below √ε∞.", "check_against_measurements": {"summary": "Against measurements on deposited films, at their measured densities, this method's mean error, and its root-mean-square error in a change, were: Young's modulus 15% high and 31% (9 cases, and 4 with no value); index 31% high and 76% (10 cases, and 7 with no value); dielectric constant κ 4% low and 23% (13 cases, and 1 with no value). Over amorphous materials of all sorts, they were 1% high and 2% for 50 bond lengths, and 1% high and 13% for 53 coordination numbers. The index did no better than predicting no change. No formation energy or thermal conductivity was compared.", "properties": {"Young's modulus": {"bar": "missed, with an error in a change of 31%, against a bar of 22% and 143% for predicting no change", "least_change_taken_as_resolved": "37%"}, "dielectric constant κ": {"bar": "missed, with an error in a change of 23%, against a bar of 15% and 40% for predicting no change", "least_change_taken_as_resolved": "27%"}, "mean bond length": {"bar": "missed, with an error in a change of 2.7% among films, against a bar of 2% and 22% for predicting no change", "least_change_taken_as_resolved": "4%"}, "mean coordination number": {"bar": "missed, with an error in a change of 13% (15% among films), against a bar of 10% and 69% for predicting no change", "least_change_taken_as_resolved": "17%"}}, "failed": {"refractive index": "an error in a change of 76%, against a bar of 3.5% and 18% for predicting no change"}}, "atoms_in_the_cell": {"C": 28, "Si": 72}, "density_g_per_cm3": 2.13, "youngs_modulus_gpa": 104.605, "mean_coordination": 3.84, "mean_bond_length_angstrom": 2.124, "formation_energy_ev_per_atom": 0.355, "pressure_gpa": -4.938, "bulk_modulus_gpa": 50.758, "shear_modulus_gpa": 45.224, "hse06_gap_between_levels_at_gamma_ev": 0.207, "failures": ["It gave no response to a field. Its gap in r²SCAN is under 0.25 eV, which is too narrow for a finite field."], "structure_from_the_learned_potential": {"cubic_cell_side_angstrom": 12.251, "positions_angstrom": {"C": [[11.346, 1.171, 0.707], [9.125, 0.172, 10.988], [6.578, 4.04, 1.504], [9.898, 11.47, 8.047], [1.705, 7.511, 10.309], [11.669, 3.947, 11.816], [8.957, 1.323, 1.966], [11.456, 1.795, 8.977], [2.62, 3.644, 6.442], [1.23, 4.263, 9.131], [4.802, 6.407, 0.643], [1.565, 11.725, 0.799], [4.158, 3.335, 12.168], [10.905, 3.747, 2.632], [4.003, 0.233, 11.208], [3.956, 0.681, 1.713], [1.936, 5.145, 12.069], [6.581, 1.45, 0.012], [2.162, 1.116, 8.455], [8.871, 3.029, 11.6], [3.398, 5.053, 2.482], [1.525, 2.67, 1.686], [4.006, 5.674, 9.917], [6.579, 4.181, 10.58], [4.044, 2.705, 9.252], [1.526, 2.005, 11.145], [12.096, 11.747, 10.326], [0.543, 11.219, 7.324]], "Si": [[6.368, 6.769, 7.849], [12.106, 7.564, 10.534], [0.751, 9.984, 0.739], [9.907, 4.53, 11.828], [2.038, 3.885, 3.027], [6.517, 6.329, 3.966], [0.57, 0.237, 8.685], [10.456, 0.167, 2.181], [5.266, 11.299, 10.472], [9.585, 1.468, 0.082], [2.476, 3.062, 8.2], [9.238, 5.745, 9.885], [1.284, 0.555, 4.35], [4.136, 6.028, 3.939], [12.201, 4.948, 3.568], [8.676, 10.156, 8.773], [11.206, 0.063, 4.56], [9.881, 1.756, 5.568], [11.707, 8.995, 2.493], [7.653, 10.454, 0.953], [5.3, 9.93, 1.528], [11.915, 2.887, 1.237], [1.935, 11.244, 5.973], [4.23, 9.123, 10.778], [11.686, 8.15, 6.718], [5.143, 1.686, 8.111], [10.97, 6.757, 8.643], [2.18, 5.648, 10.284], [2.1, 0.857, 2.105], [6.925, 10.855, 7.107], [2.869, 5.494, 6.121], [7.87, 6.646, 5.981], [4.736, 1.542, 0.201], [11.666, 6.672, 2.041], [7.692, 4.626, 2.77], [3.344, 0.36, 7.215], [7.3, 0.539, 1.547], [4.871, 4.571, 1.238], [0.509, 0.502, 11.844], [2.973, 1.365, 10.116], [2.778, 8.418, 9.008], [3.435, 11.546, 0.503], [2.29, 3.297, 0.086], [4.741, 3.973, 10.394], [11.112, 10.757, 6.669], [10.482, 0.264, 9.608], [9.124, 10.536, 11.218], [9.322, 2.793, 3.24], [2.94, 6.265, 0.968], [7.703, 8.673, 7.233], [5.047, 6.903, 11.095], [4.011, 6.529, 8.133], [0.142, 5.685, 12.206], [11.567, 10.042, 11.102], [8.202, 3.515, 9.839], [0.234, 3.044, 10.258], [1.328, 9.448, 7.382], [2.295, 8.36, 11.998], [7.126, 3.265, 12.207], [5.264, 7.537, 2.154], [11.01, 2.792, 7.474], [8.604, 0.295, 7.111], [7.412, 1.663, 8.62], [2.247, 2.68, 5.006], [7.233, 0.48, 10.732], [5.315, 12.075, 2.722], [5.006, 11.444, 8.216], [9.833, 5.217, 1.85], [0.469, 5.995, 5.807], [9.875, 10.164, 1.695], [6.957, 6.0, 10.065], [12.165, 4.85, 7.828]]}}, "structure_relaxed_by_dft": {"cubic_cell_side_angstrom": 12.251, "positions_angstrom": {"C": [[11.352, 1.165, 0.702], [9.142, 0.164, 10.998], [6.559, 4.004, 1.511], [9.916, 11.478, 8.058], [1.721, 7.509, 10.311], [11.685, 3.95, 11.815], [8.954, 1.314, 1.955], [11.456, 1.819, 8.988], [2.603, 3.66, 6.443], [1.242, 4.278, 9.137], [4.802, 6.413, 0.659], [1.569, 11.726, 0.805], [4.153, 3.347, 12.15], [10.911, 3.747, 2.627], [4.012, 0.236, 11.199], [3.957, 0.713, 1.729], [1.944, 5.146, 12.063], [6.577, 1.457, 0.001], [2.157, 1.135, 8.453], [8.876, 3.027, 11.587], [3.39, 5.044, 2.466], [1.519, 2.677, 1.682], [4.025, 5.679, 9.913], [6.581, 4.16, 10.567], [4.055, 2.709, 9.234], [1.542, 2.01, 11.139], [12.119, 11.751, 10.306], [0.567, 11.244, 7.31]], "Si": [[6.368, 6.733, 7.864], [12.108, 7.575, 10.533], [0.736, 9.976, 0.758], [9.919, 4.53, 11.818], [2.031, 3.891, 3.019], [6.528, 6.294, 3.909], [0.57, 0.261, 8.672], [10.458, 0.156, 2.16], [5.298, 11.277, 10.501], [9.588, 1.477, 0.079], [2.472, 3.074, 8.204], [9.25, 5.692, 9.847], [1.269, 0.573, 4.355], [4.138, 6.07, 3.906], [12.207, 4.96, 3.554], [8.679, 10.146, 8.799], [11.188, 0.084, 4.568], [9.825, 1.767, 5.575], [11.685, 8.995, 2.519], [7.6, 10.485, 0.923], [5.24, 9.962, 1.548], [11.918, 2.89, 1.23], [1.939, 11.261, 5.964], [4.21, 9.128, 10.789], [11.706, 8.159, 6.73], [5.124, 1.69, 8.049], [10.97, 6.774, 8.638], [2.202, 5.649, 10.289], [2.095, 0.881, 2.11], [6.956, 10.811, 7.201], [2.884, 5.512, 6.108], [7.751, 6.648, 5.935], [4.735, 1.568, 0.204], [11.674, 6.686, 2.015], [7.717, 4.604, 2.751], [3.354, 0.293, 7.267], [7.281, 0.548, 1.544], [4.861, 4.56, 1.233], [0.527, 0.509, 11.838], [2.983, 1.37, 10.11], [2.788, 8.417, 9.003], [3.429, 11.578, 0.5], [2.289, 3.301, 0.084], [4.745, 3.972, 10.384], [11.118, 10.77, 6.687], [10.492, 0.27, 9.611], [9.205, 10.516, 11.252], [9.318, 2.795, 3.215], [2.933, 6.264, 0.967], [7.726, 8.605, 7.258], [5.059, 6.909, 11.106], [4.018, 6.532, 8.125], [0.152, 5.683, 12.223], [11.635, 10.023, 11.076], [8.193, 3.473, 9.82], [0.25, 3.058, 10.267], [1.356, 9.472, 7.391], [2.286, 8.353, 12.045], [7.121, 3.265, 12.196], [5.218, 7.556, 2.199], [10.999, 2.804, 7.482], [8.585, 0.28, 7.124], [7.366, 1.601, 8.647], [2.192, 2.708, 5.008], [7.239, 0.453, 10.769], [5.317, 12.102, 2.746], [5.026, 11.376, 8.252], [9.841, 5.227, 1.827], [0.45, 5.994, 5.798], [9.859, 10.129, 1.617], [6.966, 5.983, 10.085], [12.172, 4.878, 7.847]]}}, "run_times": ["melt and quenches on learned NEPs in LAMMPS, and an anneal on PET-MAD-S 1.6, 6 runs (100 atoms): 3,997 to 4,798 s each on 4 vCPUs (AMD EPYC).", "r²SCAN+rVV10 relaxation in VASP, 4 runs (100 atoms): 494 to 1,202 s each on 16 vCPUs (AMD EPYC, Intel Xeon).", "a step, with no result, 2 runs: 75 to 114 s each on 16 vCPUs (AMD EPYC).", "r²SCAN+rVV10 elastic constants in VASP, 4 runs (100 atoms): 1,204 to 1,533 s each on 16 vCPUs (AMD EPYC).", "HSE06 levels in VASP, 2 runs (100 atoms): 102 to 682 s each on 16 vCPUs (AMD EPYC, Intel Xeon).", "r²SCAN optical spectrum in VASP, 2 runs (100 atoms): 448 to 858 s each on 16 vCPUs (AMD EPYC)."]}